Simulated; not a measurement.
{"material": "amorphous Si₆₉Zr₂₄B₇ oxide", "nominal_atomic_percent": {"B": 2.36, "O": 66.27, "Si": 23.27, "Zr": 8.09}, "how_its_cells_were_made": "The learned potential PET-MAD-S 1.6 cooled 6 melts of about 99 atoms (starting temperature 4100 to 4500 K) at 110 to 120 K/ps, with its pressure corrected to DFT's, to 45% of their starting temperature, and then to 300 K in a few ps. VASP, in r²SCAN+rVV10 without spin, then relaxed each glass's atoms and volume at 0 K. Springs kept the hot anions from pairing. So fast a quench leaves more disorder than a real glass has, and the composition may really crystallise or unmix.", "cell": "Number 6 of 6. One cell's values scatter about the glass's.", "atoms_in_the_cell": {"B": 2, "O": 65, "Si": 23, "Zr": 8}, "structure": {"method": "A learned potential's quench, last relaxed in r²SCAN+rVV10 by our DFT code.", "cubic_cell_side_angstrom": 11.589, "positions_angstrom": {"B": [[7.57, 6.47, 2.82], [5.05, 5.69, 10.8]], "O": [[1.1, 0.73, 6.81], [7.21, 8.31, 6.69], [2.23, 7.11, 9.21], [0.54, 9.99, 11.39], [1.95, 8.53, 6.81], [8.02, 6.8, 8.49], [7.2, 9.5, 9.21], [11.11, 6.04, 8.91], [4.14, 7.57, 4.76], [4.65, 8.87, 9.76], [11.25, 6.39, 3.35], [7.99, 0.47, 9.05], [5.83, 4.97, 0.06], [2.91, 4.54, 9.0], [8.45, 7.37, 2.31], [4.02, 3.87, 5.18], [4.34, 11.25, 2.34], [5.52, 6.25, 9.67], [3.72, 10.29, 0.02], [8.14, 6.29, 11.51], [0.63, 9.24, 8.94], [1.31, 10.7, 4.8], [0.29, 1.53, 4.34], [3.88, 8.59, 2.16], [6.53, 4.31, 4.65], [5.78, 6.12, 6.33], [5.12, 2.53, 3.27], [1.96, 10.36, 1.97], [0.27, 6.45, 6.04], [8.37, 6.01, 5.99], [4.54, 8.12, 7.33], [8.09, 3.6, 0.27], [1.71, 7.72, 4.1], [6.27, 11.07, 7.3], [5.56, 11.35, 9.91], [8.13, 9.95, 4.82], [2.6, 1.97, 8.53], [1.89, 5.22, 4.39], [11.53, 8.75, 2.1], [4.37, 10.32, 5.11], [3.17, 5.93, 6.58], [10.34, 4.25, 10.81], [10.57, 6.81, 0.8], [4.5, 5.23, 3.01], [1.16, 5.28, 10.78], [6.94, 6.79, 3.99], [6.24, 9.59, 0.25], [10.3, 2.73, 1.45], [8.94, 0.7, 3.58], [0.9, 0.21, 9.45], [2.88, 1.19, 4.83], [6.48, 0.05, 4.33], [11.14, 11.36, 1.82], [8.23, 11.38, 11.57], [1.64, 6.68, 1.68], [8.82, 8.86, 0.29], [0.47, 3.56, 8.92], [2.95, 10.88, 8.16], [9.65, 1.76, 10.67], [9.92, 8.03, 7.09], [3.72, 5.84, 11.15], [1.84, 3.71, 6.69], [7.32, 5.29, 2.17], [7.68, 10.35, 2.27], [10.15, 10.82, 9.85]], "Si": [[2.71, 4.62, 5.71], [11.5, 4.79, 9.86], [9.04, 7.33, 0.78], [0.47, 10.11, 1.41], [1.91, 0.54, 8.21], [8.5, 7.29, 7.03], [7.9, 11.08, 3.69], [1.38, 0.69, 5.2], [6.95, 5.75, 5.24], [0.13, 10.46, 9.9], [2.53, 5.74, 10.05], [7.36, 5.0, 0.56], [5.07, 4.0, 3.93], [9.04, 0.32, 10.27], [5.1, 10.06, 10.79], [1.96, 3.43, 8.3], [9.61, 3.07, 0.02], [6.77, 11.02, 8.84], [0.76, 6.44, 4.54], [0.1, 7.14, 1.94], [4.38, 6.91, 6.22], [7.75, 10.02, 0.7], [3.51, 10.08, 1.61]], "Zr": [[3.28, 6.81, 2.85], [2.92, 8.93, 8.58], [6.34, 9.93, 5.73], [4.58, 0.73, 3.93], [10.61, 1.34, 2.83], [6.31, 7.77, 8.68], [0.11, 7.5, 7.74], [2.61, 9.29, 5.11]]}}, "density": {"method": "The volume that VASP's r²SCAN+rVV10 gave after the learned potential's quench.", "known_error": "It was 4% from the measured density (root mean square) in 45 oxide glasses and dense films.", "caution": "Some of these results are doubtful; see the notes after them.", "g_per_cm3": 2.6, "notes_on_the_results": {"caution": ["In this cell, 10% of the volume lies over 2.2 Å from any atom, where another cell of this glass has 2%. Such holes can put the density, the conductivity and the dielectric constants far under a dense film's."]}}, "thermal_conductivity": {"method": "Calculated by the harmonic theory of Allen and Feldman, in r²SCAN+rVV10 without spin, by our plane-wave PAW DFT code. That relaxed the cell's atoms again at its volume, to 0.003 eV/Å, and found its force constants by perturbation theory, at 500 eV and Γ. They were interpolated to 4×4×4 wavevectors, with the long-ranged forces of the Born charges. A mode's diffusivity sums its couplings to the others by the heat flux, and we gave that sum's delta function a Gaussian's standard deviation of 1.5 meV, which is four spacings of the lower half of the modes. The modes have Bose–Einstein statistics, and the structure is frozen at every temperature. Anharmonicity, the long free paths of sound waves, any electrons' heat and a film's interfaces are left out.", "known_error": "It usually reads low, and it failed its check on films. For about 55 bulk oxide glasses at room temperature, it gave a median 0.8 of the measured value, and 0.65 to 1.1 for eight in ten. About a quarter of those were measured as diffusivities, which we multiplied by our own heat capacities. For 19 oxide and nitride films the median was 0.8 too, but that range was 0.5 to 1.6, and it predicted the changes between one laboratory's films no better than assuming none. In–Zn and In–Ga–Zn oxides read 0.45 to 0.75, and no oxide of Hf or Zr could be checked. Other temperatures are nearly unchecked, and the cold values can be much lower still, as Si₃N₄'s was at 100 K.", "at_300_k_w_per_m_k": 0.6, "along_x_y_and_z_at_300_k_w_per_m_k": [0.67, 0.539, 0.59], "by_temperature_w_per_m_k": {"100 K": 0.321, "150 K": 0.429, "200 K": 0.503, "250 K": 0.558, "300 K": 0.6, "400 K": 0.659, "500 K": 0.698, "600 K": 0.724}}, "dielectric_response": {"method": "Perturbation theory in r²SCAN+rVV10 by our DFT code, on a shifted 2×2×2 mesh, with the ions' part from the harmonic modes at Γ. One soft mode can dominate that part in a cell.", "known_error": "These weren't themselves checked against measurements. In 356 oxide cells both constants were a median 2% above those of a method in VASP, whose static constant erred by about 25% against measured oxides. That one was 1.6 to 1.8 times too high for five of nine films with much La or Zr, and only 0.4 to 0.6 of the four highest measured constants, those of Nb₂O₅, SrTa₂O₆, LaLuO₃ and a bismuth borate.", "electronic_dielectric_constant": 2.4, "static_dielectric_constant": 4.98, "mean_born_charges_e": {"B": 2.25, "O": -1.75, "Si": 3.29, "Zr": 4.17}}, "run_times": ["r²SCAN+rVV10 relaxation, perturbation theory with a field and Allen–Feldman sums in our DFT code (98 atoms): 826 s on 16 vCPUs (AMD EPYC)."]}